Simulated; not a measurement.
{"material": "amorphous Zn₆₈In₁₄Ga₉Sn₉ oxide", "family": "amorphous oxide semiconductors", "design": {"base": "Zn", "second": "Sn", "second_percent": 9, "third": "Ga", "third_percent": 9, "fourth": "In", "fourth_percent": 14}, "nominal_atomic_percent": {"Ga": 4.08, "In": 6.35, "O": 54.65, "Sn": 4.08, "Zn": 30.84}, "method": "One cell of this glass, which learned potentials quenched from the melt and DFT then relaxed. One cell's values scatter about the glass's. Springs kept the hot anions from pairing. So fast a quench leaves more disorder than a real glass has, and the composition may really crystallise or unmix. VASP then calculated the cells in r²SCAN+rVV10 at one k-point, without spin. A cell counts as relaxed if no force is over 0.15 eV/Å. A learned potential proposes how the ions follow a strain or a field, and directions in which it slides are pinned. That can leave one cell's modulus a fifth too high. The moduli are Voigt's averages, an upper bound. Neighbours are counted within 1.32 times the cation's usual distance to its three nearest anions, and their means are over the cations. The mean bond length averages each kind of bond's median. The formation energy is from the elements' crystals and molecules, whose runs had their own cutoff and k-meshes, with no correction. The electrons' responses are plain r²SCAN's. ε∞ is from our DFT code, by perturbation theory on a 3×3×3 mesh, with the cells as VASP had relaxed them. The ions' part of κ is VASP's, with Born charges from a finite field at one k-point. The spectrum is VASP's, of independent electrons on a 3×3×3 mesh, with the empty bands raised by HSE06's shift. Tauc's line is fitted where α is 30,000 to 200,000 per cm, and no gap is given where it ends well below the cells' lowest transitions. The index is at 633 nm, from our DFT code's ε∞, with that spectrum's dispersion.", "check_against_measurements": {"summary": "Against measurements on dense films and bulk glasses of oxides and oxynitrides, this method's mean error, and its root-mean-square error in a change, were: density 1% low and 5% (45 cases); Young's modulus 18% low and 21% (29 cases); index 1% high and 3% (34 cases); dielectric constant κ 3% low and 37% (76 cases); Tauc gap 13% low and 23% (31 cases, and 1 with no value). Over amorphous materials of all sorts, they were 1% high and 2% for 50 bond lengths, and 1% high and 13% for 53 coordination numbers. No formation energy or thermal conductivity was compared. Those cases had ε∞ from VASP's finite field at one k-point, so the index and κ with our DFT code's ε∞ haven't been compared with measurements.", "properties": {"density": {"bar": "met", "least_change_taken_as_resolved": "12%"}, "Young's modulus": {"bar": "missed, with an error in a change of 21% (23% among films), against a bar of 11% and 64% for predicting no change", "least_change_taken_as_resolved": "26%"}, "refractive index": {"bar": "missed, with an error in a change of 4.1% among films, against a bar of 3.5% and 19% for predicting no change", "least_change_taken_as_resolved": "7%"}, "dielectric constant κ": {"bar": "missed, with an error in a change of 37% (45% among films), against a bar of 15% and 90% for predicting no change", "least_change_taken_as_resolved": "57%"}, "mean bond length": {"bar": "missed, with an error in a change of 2.7% among films, against a bar of 2% and 22% for predicting no change", "least_change_taken_as_resolved": "4%"}, "mean coordination number": {"bar": "missed, with an error in a change of 13% (15% among films), against a bar of 10% and 69% for predicting no change", "least_change_taken_as_resolved": "17%"}}}, "atoms_in_the_cell": {"Ga": 4, "In": 6, "O": 53, "Sn": 4, "Zn": 30}, "density_g_per_cm3": 5.913, "youngs_modulus_gpa": 103.116, "mean_coordination": 4.545, "mean_bond_length_angstrom": 2.02, "formation_energy_ev_per_atom": -1.645, "static_dielectric_constant": 15.102, "refractive_index": 2.138, "bulk_modulus_gpa": 108.887, "shear_modulus_gpa": 38.414, "electronic_dielectric_constant": 4.294, "hse06_gap_between_levels_at_gamma_ev": 2.391, "failures": [], "structure_from_the_learned_potential": {"cubic_cell_side_angstrom": 10.631, "positions_angstrom": {"Ga": [[7.039, 9.319, 5.497], [0.01, 0.823, 8.265], [4.703, 0.02, 7.674], [3.606, 5.166, 6.673]], "In": [[2.262, 2.077, 2.406], [4.658, 2.084, 5.118], [7.494, 0.497, 2.512], [9.345, 7.414, 2.244], [9.285, 5.786, 9.534], [7.669, 0.534, 8.629]], "O": [[10.533, 8.283, 3.639], [0.602, 2.192, 7.122], [5.32, 5.667, 7.04], [2.999, 4.34, 8.237], [4.431, 6.438, 3.054], [5.719, 1.088, 9.08], [9.027, 9.763, 1.838], [2.622, 2.022, 9.724], [1.033, 8.715, 6.073], [3.851, 9.926, 9.257], [1.804, 5.603, 0.108], [2.881, 1.245, 4.347], [6.621, 1.97, 0.99], [10.605, 4.196, 8.903], [5.69, 3.892, 9.092], [7.814, 9.202, 9.552], [7.996, 0.051, 4.613], [3.674, 0.673, 1.341], [6.664, 4.404, 2.841], [9.107, 3.096, 5.238], [1.13, 10.189, 9.016], [10.619, 5.339, 6.088], [8.288, 5.068, 7.617], [0.313, 0.294, 4.457], [9.992, 7.53, 0.225], [9.396, 10.469, 7.336], [7.755, 5.966, 4.677], [9.554, 0.909, 9.859], [6.416, 2.972, 5.729], [8.46, 8.316, 6.119], [8.243, 2.359, 7.712], [8.333, 4.481, 0.122], [3.717, 3.522, 2.336], [2.273, 7.437, 8.581], [3.403, 3.886, 5.334], [10.052, 7.125, 8.157], [1.0, 0.524, 1.389], [2.801, 6.627, 5.85], [0.923, 3.22, 0.946], [3.678, 9.564, 6.475], [6.427, 10.373, 6.901], [7.351, 7.212, 1.843], [3.142, 8.968, 3.682], [6.01, 9.828, 1.517], [2.481, 8.576, 0.625], [3.951, 1.601, 7.023], [5.903, 8.256, 4.536], [5.388, 7.191, 10.136], [5.606, 1.171, 3.469], [1.794, 6.083, 3.161], [9.0, 2.142, 2.389], [9.812, 5.339, 2.61], [1.032, 3.179, 3.899]], "Sn": [[6.349, 6.511, 3.388], [1.756, 3.857, 9.757], [2.401, 0.025, 10.55], [9.76, 3.659, 7.123]], "Zn": [[3.327, 4.901, 3.611], [7.815, 1.534, 5.887], [1.882, 2.493, 5.616], [0.215, 4.914, 4.236], [9.432, 9.567, 10.612], [4.482, 10.21, 2.852], [0.909, 5.059, 1.706], [5.367, 0.581, 0.262], [0.152, 10.014, 2.735], [4.225, 2.655, 8.621], [3.05, 7.584, 2.224], [10.116, 1.963, 3.994], [9.932, 9.561, 5.455], [1.187, 7.388, 10.187], [8.454, 4.067, 1.993], [1.088, 6.793, 7.106], [2.195, 10.188, 5.027], [6.593, 4.084, 7.317], [2.181, 9.164, 7.668], [6.625, 8.361, 0.388], [8.785, 6.423, 6.256], [1.474, 7.516, 4.495], [7.531, 4.058, 4.572], [6.982, 3.251, 10.273], [5.477, 2.9, 2.257], [3.767, 8.0, 9.734], [5.353, 5.791, 8.971], [8.947, 8.651, 8.018], [10.142, 1.857, 0.813], [4.117, 8.032, 5.303]]}}, "structure_relaxed_by_dft": {"cubic_cell_side_angstrom": 10.609, "positions_angstrom": {"Ga": [[7.028, 9.299, 5.47], [0.018, 0.832, 8.261], [4.688, 0.022, 7.652], [3.605, 5.163, 6.666]], "In": [[2.25, 2.074, 2.406], [4.665, 2.077, 5.102], [7.484, 0.501, 2.506], [9.322, 7.402, 2.258], [9.251, 5.79, 9.523], [7.653, 0.527, 8.618]], "O": [[10.51, 8.272, 3.648], [0.611, 2.202, 7.12], [5.316, 5.685, 7.05], [2.995, 4.333, 8.231], [4.412, 6.418, 3.041], [5.698, 1.068, 9.061], [9.006, 9.741, 1.845], [2.595, 2.001, 9.695], [1.02, 8.707, 6.078], [3.822, 9.892, 9.22], [1.821, 5.603, 0.104], [2.894, 1.249, 4.325], [6.632, 1.952, 0.971], [10.584, 4.21, 8.895], [5.67, 3.866, 9.077], [7.81, 9.177, 9.52], [8.009, 0.045, 4.592], [3.668, 0.671, 1.339], [6.639, 4.385, 2.84], [9.086, 3.069, 5.255], [1.101, 10.143, 9.019], [10.594, 5.324, 6.08], [8.269, 5.079, 7.608], [0.337, 0.305, 4.454], [9.96, 7.508, 0.239], [9.37, 10.475, 7.316], [7.737, 5.95, 4.657], [9.523, 0.918, 9.849], [6.408, 2.964, 5.728], [8.446, 8.299, 6.106], [8.208, 2.378, 7.742], [8.301, 4.475, 0.112], [3.698, 3.52, 2.294], [2.287, 7.407, 8.545], [3.423, 3.876, 5.323], [10.061, 7.121, 8.169], [0.992, 0.523, 1.39], [2.793, 6.608, 5.817], [0.917, 3.217, 0.951], [3.677, 9.541, 6.445], [6.42, 10.385, 6.861], [7.339, 7.19, 1.828], [3.119, 8.94, 3.667], [6.001, 9.803, 1.52], [2.455, 8.558, 0.616], [3.923, 1.603, 6.997], [5.894, 8.239, 4.499], [5.359, 7.154, 10.172], [5.612, 1.164, 3.461], [1.778, 6.071, 3.15], [8.974, 2.145, 2.403], [9.781, 5.33, 2.604], [1.04, 3.184, 3.904]], "Sn": [[6.33, 6.481, 3.36], [1.751, 3.85, 9.746], [2.389, 0.013, 10.536], [9.733, 3.659, 7.126]], "Zn": [[3.31, 4.882, 3.601], [7.794, 1.515, 5.892], [1.892, 2.492, 5.618], [0.219, 4.92, 4.221], [9.428, 9.549, 10.596], [4.477, 10.178, 2.853], [0.892, 5.07, 1.685], [5.351, 0.576, 0.268], [0.156, 9.997, 2.734], [4.207, 2.641, 8.61], [3.031, 7.555, 2.198], [10.102, 1.965, 3.997], [9.909, 9.555, 5.434], [1.163, 7.378, 10.133], [8.428, 4.056, 1.98], [1.084, 6.768, 7.08], [2.199, 10.176, 5.018], [6.576, 4.089, 7.305], [2.172, 9.147, 7.653], [6.62, 8.347, 0.38], [8.765, 6.413, 6.23], [1.484, 7.521, 4.482], [7.529, 4.035, 4.555], [7.016, 3.198, 10.194], [5.461, 2.893, 2.218], [3.76, 7.969, 9.708], [5.314, 5.753, 9.0], [8.972, 8.645, 7.986], [10.111, 1.86, 0.825], [4.118, 8.004, 5.282]]}}, "run_times": ["r²SCAN response to a field in our DFT code, 4 runs (97 atoms): 25 to 33 s each on one H100."]}